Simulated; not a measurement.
{"formula": "Ba7SrAu3", "space_group": "P3m1", "property": "Mössbauer parameters", "of": {"nucleus": "197Au"}, "method": {"name": "r²SCAN+rVV10", "program": "dft", "known_error": "In our tests on ten salts, and no alloy, its splittings missed the measured ones by 0.4 mm/s on average, and by as much where they were small."}, "notes": ["The parameters are for atoms at rest. They are calculated with harder PAW data than usual. Velocities are for the γ ray of 77.3 keV.", "The hyperfine field rests on the calculated magnetic order, leaves out its orbital and dipolar parts, which can be as large, and isn't given as a value. It has hardly been tested at this nucleus, and may be several times off.", "Spin–orbit coupling is left out, which can move the gradients at and beside Au. In our tests it moved some heavy elements' by next to nothing, and Bi's in Bi₂Se₃ by over half.", "The line was fitted to shifts from −1.47 to +2.45 mm/s, so one outside that range may be further off."], "caution": "Some of these results are doubtful; see the notes after them.", "values": {"sites": {"Au": {"isomer_shift_mm_per_s": null, "quadrupole_splitting_mm_per_s": null, "contact_hyperfine_field_T": null}}}, "structure": {"cell": {"a": 9.273, "c": 7.49}, "sites": [["Ba", "1a", 0, 0, 0], ["Ba", "3d", 0.4963, 0.5037, 0.0143], ["Ba", "3d", 0.8349, 0.1651, 0.5244], ["Sr", "1b", "1/3", "2/3", 0.5339], ["Au", "3d", 0.1696, 0.8304, 0.7629]], "relaxed_in": "r²SCAN+rVV10", "starting_structure": "a calculated one from the Alexandria database"}, "ground_state": {"method": "r²SCAN+rVV10", "program": "dft", "energy_above_hull_meV_per_atom": 20, "magnetic_order": "ferromagnetic", "kind_of_order_is_decided_in_this_method": false}, "notes_on_the_results": {"notes": ["At Au the isomer shift comes out as +8.87 mm/s.", "At Au the quadrupole splitting comes out as 0.56 mm/s in size. That isn't given as a value, since a coarser mesh of k-points changes it by 0.21 mm/s.", "At Au the calculation gives a contact hyperfine field of +6.2 T, counted as positive along the crystal's net spin moment.", "The isomer shift is against a source in Pt, from the density at the nucleus by a straight line that is fitted to the measured shifts of 12 sites. It misses those by nearly a fifth of their range, so the shift isn't given as a value.", "The remaining notes are on the crystal's structure and ground state.", "The magnetic order is undecided, since a rougher run with opposed spins, which are slight within the atomic spheres, ended near or below parallel spins and wasn't followed up. DFT often gives a metal weak moments that the real one lacks, so this one's may not be real."]}, "run_times": {"this_property": ["r²SCAN+rVV10 single point with electric field gradients, with its SCF unconverged (11 atoms, 432 k-points, spin-polarised, 800 eV cutoff): 19 min on 16 vCPUs (AMD EPYC).", "r²SCAN+rVV10 single point with electric field gradients, 2 runs (11 atoms, spin-polarised, 800 eV cutoff): 10 min (432 k-points) and 29 min (189 k-points) on 16 vCPUs (AMD EPYC).", "Together these used 16 vCPU-hours."]}}